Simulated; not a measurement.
{"formula": "WRu3", "space_group": "P6_3/mmc", "property": "phonon spectrum", "method": {"name": "harmonic phonons by finite displacements in r²SCAN", "program": "The DFT code for the forces and phonopy 4.13 for the interpolation, with our own scripts for the force constants and sums", "known_error": "In our tests on crystals that r²SCAN makes metals without moments, the entropy at 298 K was typically 2% from the measured one and at worst 13% too low (13 crystals), the highest optical frequency at Γ, without any longitudinal shift, typically 4% and at worst 14% (14), and the zone's boundary wasn't tested."}, "notes": ["The force constants are from frozen waves at 6 distinct wavevectors, on a superlattice that is at least 10 Å across.", "The electrons are smeared by 0.15 eV, which weakens any anomaly that comes from the Fermi surface.", "The sums over the modes are given whether or not the crystal survives to each temperature, and leave out anharmonicity, thermal expansion and the electrons' part.", "The k-points can move a metal's low modes far: in our tests a denser mesh raised one by half in one metal, and made a large imaginary one real in another.", "An instability that the Fermi surface causes between the calculated wavevectors could be missed, as could a weak one to a uniform strain.", "The Debye temperature is that of a Debye spectrum with the same mean frequency, and can lie far from the usual one, which rests on the sound waves.", "The dispersion's lines are in the reciprocal axes of the conventional cell, and run from Γ up to the wave that doubles the primitive cell. A point with * is interpolated, which is least sure for the lowest branches, and can make a real mode imaginary.", "The values leave out spin–orbit coupling."], "structure": {"cell": {"a": 5.468, "c": 4.338}, "sites": [["W", "2c", "1/3", "2/3", 0.25], ["Ru", "6h", 0.8333, 0.6666, 0.25]], "relaxed_in": "r²SCAN", "starting_structure": "a calculated one from the Materials Project"}, "values": {"has_imaginary_modes": false, "highest_frequency_cm-1": 267, "optical_frequencies_at_gamma_cm-1": [87, 97, 97, 133, 150, 150, 155, 155, 158, 158, 164, 172, 183, 183, 202, 202, 219, 219, 228, 228, 250], "frequencies_at_zone_boundary_cm-1": {"M": [92, 99, 102, 103, 137, 141, 141, 146, 154, 163, 168, 169, 182, 188, 190, 191, 197, 203, 208, 214, 222, 225, 236, 239], "A": [94, 94, 94, 94, 96, 96, 140, 140, 140, 140, 156, 156, 166, 166, 166, 166, 206, 206, 232, 232, 232, 232, 259, 259], "L": [106, 106, 116, 116, 124, 124, 143, 143, 161, 161, 163, 163, 188, 188, 204, 204, 222, 222, 229, 229, 234, 234, 249, 249]}, "dispersion_cm-1": {"(ζ, 0, 0)": {"ζ = 0": [0, 0, 0, 87, 97, 97, 133, 150, 150, 155, 155, 158, 158, 164, 172, 183, 183, 202, 202, 219, 219, 227, 228, 250], "ζ = 1/8*": [30, 32, 56, 89, 101, 105, 137, 151, 154, 154, 155, 161, 163, 166, 174, 185, 188, 199, 200, 219, 221, 227, 228, 250], "ζ = 1/4*": [58, 61, 94, 104, 106, 121, 142, 149, 153, 157, 160, 163, 169, 180, 184, 189, 190, 195, 198, 217, 225, 225, 229, 248], "ζ = 3/8*": [82, 84, 100, 107, 133, 135, 142, 145, 154, 161, 161, 178, 179, 181, 187, 190, 192, 203, 205, 213, 222, 226, 232, 244], "ζ = 1/2": [92, 99, 102, 103, 137, 141, 141, 146, 154, 163, 168, 169, 182, 188, 190, 191, 197, 203, 208, 214, 222, 225, 236, 239]}, "(ζ, ζ, 0)": {"ζ = 0": [0, 0, 0, 87, 97, 97, 133, 150, 150, 155, 155, 158, 158, 164, 172, 183, 183, 202, 202, 219, 219, 227, 228, 250], "ζ = 1/6*": [66, 71, 96, 111, 115, 121, 146, 147, 158, 158, 160, 163, 169, 184, 188, 190, 191, 192, 201, 216, 224, 227, 229, 247], "ζ = 1/4*": [93, 100, 102, 121, 127, 135, 137, 154, 161, 164, 168, 174, 177, 178, 181, 189, 201, 202, 212, 215, 220, 229, 231, 241], "ζ = 1/3*": [104, 104, 121, 122, 122, 130, 136, 159, 167, 167, 172, 172, 177, 177, 184, 190, 190, 213, 213, 219, 220, 231, 233, 233], "ζ = 1/2": [92, 99, 102, 103, 137, 141, 141, 146, 154, 163, 168, 169, 182, 188, 190, 191, 197, 203, 208, 214, 222, 225, 236, 239]}, "(0, 0, ζ)": {"ζ = 0": [0, 0, 0, 87, 97, 97, 133, 150, 150, 155, 155, 158, 158, 164, 172, 183, 183, 202, 202, 219, 219, 227, 228, 250], "ζ = 1/8*": [35, 35, 62, 83, 100, 100, 132, 132, 136, 150, 157, 157, 165, 165, 171, 185, 185, 198, 198, 213, 225, 225, 249, 249], "ζ = 1/4": [62, 62, 75, 105, 105, 108, 119, 119, 134, 141, 152, 152, 167, 167, 167, 182, 182, 201, 201, 213, 236, 236, 248, 264], "ζ = 3/8*": [80, 80, 85, 100, 104, 104, 125, 125, 149, 150, 150, 162, 167, 167, 171, 171, 175, 216, 216, 216, 239, 239, 251, 267], "ζ = 1/2": [94, 94, 94, 94, 96, 96, 140, 140, 140, 140, 156, 156, 166, 166, 166, 166, 206, 206, 232, 232, 232, 232, 259, 259]}}, "density_of_states": {"bin_width_cm-1": 20, "percent_of_modes": [0, 0, 0, 1, 6, 12, 10, 11, 14, 15, 11, 13, 7, 0]}, "mean_frequency_cm-1": 170, "mean_frequency_by_element_cm-1": {"W": 121, "Ru": 187}, "debye_temperature_of_the_mean_frequency_K": 327, "widest_gap_cm-1": 0, "zero_point_energy_meV_per_atom": 31.7, "vibrational_free_energy_meV_per_atom": {"50 K": 31, "100 K": 29, "200 K": 11, "298 K": -16, "600 K": -145, "1000 K": -375}, "vibrational_entropy_J_per_K_mol_atoms": {"50 K": 2.1, "100 K": 9.4, "200 K": 22.7, "298 K": 31.8, "600 K": 48.6, "1000 K": 61.3}, "isochoric_heat_capacity_J_per_K_mol_atoms": {"50 K": 5.8, "100 K": 15.5, "200 K": 21.9, "298 K": 23.5, "600 K": 24.6, "1000 K": 24.8}, "isochoric_specific_heat_at_298_K_J_per_g_K": 0.193, "mean_on_site_force_constant_N_per_m": {"W": 168, "Ru": 218}, "rms_displacement_along_one_axis_at_298_K_Å": {"W": 0.058, "Ru": 0.053}, "rms_displacement_along_one_axis_at_0_K_Å": {"W": 0.028, "Ru": 0.031}, "rms_displacement_by_axis_at_298_K_Å": {"W": {"c": 0.063, "perpendicular to c": 0.055}, "Ru": {"c": 0.056, "perpendicular to c": 0.051}}}, "ground_state": {"method": "r²SCAN", "program": "dft", "energy_above_hull_meV_per_atom": 0, "magnetic_order": "none"}, "notes_on_the_results": {"notes": ["The zone's boundary is listed only where a wave doubles the cell. The softest mode there has 73% of its kinetic energy on W and 27% on Ru, and moves the atoms mostly along c. W moves furthest.", "The spectrum has no gap wider than 6 cm⁻¹."]}, "run_times": {"this_property": ["r²SCAN single point (8 atoms, 1,200 k-points): 15 s on 4 vCPUs (AMD EPYC).", "r²SCAN single point, 20 runs: from 28 s (8 atoms, 1,200 k-points) to 3.5 min (32 atoms, 300 k-points) on 16 vCPUs (AMD EPYC), summing to 34 min.", "phonopy, phonon spectrum and thermal properties from given force constants (8 atoms): 2 s on 4 vCPUs (AMD EPYC).", "phonopy, phonon density of states from given force constants (8 atoms): 3 s on 4 vCPUs (AMD EPYC).", "phonopy, phonon dispersion from given force constants (8 atoms): 2 s on 4 vCPUs (AMD EPYC).", "Together these used 9.1 vCPU-hours."]}}